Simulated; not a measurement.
{"formula": "Rb2PbSn2S4", "space_group": "C2/m", "property": "Bader charges", "method": {"name": "r²SCAN+rVV10, with Bader's analysis of the density", "program": "our DFT code", "known_error": "In our tests on over 100 crystals, our DFT code's and VASP's mean charges of an element differed by 0.01 e in the median, and by about 0.3 e at most, in perchlorates, where our DFT code's match a calculation with all the electrons."}, "notes": ["A Bader charge is not an oxidation state: in a salt it's usually smaller, and in an alloy it also counts how the atoms share the space.", "Our own script averages the atoms' charges, and gives any maximum of the density on a bond between two like atoms of a non-metal or metalloid to those atoms.", "The values leave out spin–orbit coupling."], "caution": "The crystal's structure or ground state is in some doubt; see the notes after the results.", "values": {"mean_charges_e": {"Rb": 0.81, "Pb": 1.06, "Sn": 0.86, "S": -1.1}, "mean_basin_volumes_Å3": {"Rb": 28.0, "Pb": 24.3, "Sn": 23.9, "S": 33.8}}, "structure": {"cell": {"a": 17.424, "b": 4.057, "c": 8.5, "beta": 118.74}, "sites": [["Rb", "4i", 0.1126, 0, 0.5299], ["Pb", "2a", 0, 0, 0], ["Sn", "4i", 0.3027, 0, 0.943], ["S", "4i", 0.1891, 0, 0.2497], ["S", "4i", 0.4543, 0, 0.205]], "relaxed_in": "r²SCAN+rVV10", "starting_structure": "a calculated one from the Alexandria database"}, "ground_state": {"method": "r²SCAN+rVV10", "program": "our DFT code", "energy_above_hull_meV_per_atom": 44, "magnetic_order": "none"}, "notes_on_the_results": {"notes": ["The remaining notes are on the crystal's structure and ground state.", "Spin–orbit coupling narrows the gap in r²SCAN+rVV10 little, if at all. In our tests on such compounds of Pb, Bi or Po, that gap was typically 20 to 30% narrower than HSE06's, which may itself be too wide."]}, "run_times": {"this_property": ["Our DFT code, r²SCAN+rVV10 single point with Bader charges (9 atoms, 135 k-points): 40 s on 4 vCPUs (Intel Xeon)."]}}